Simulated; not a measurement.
{"formula": "HgCdTe2", "space_group": "P3m1", "property": "Seebeck coefficient against doping and temperature", "of": {"carriers": "holes"}, "method": {"name": "Boltzmann equation at a constant relaxation time, on HSE06's bands with spin–orbit coupling, as our own script fitted them to its levels and r²SCAN's", "program": "The DFT code and BoltzTraP2 26.3.1", "known_error": "In our tests on five undoped semimetals at 300 K, it had the wrong sign in two, and missed the measured coefficients by 8 to 79 μV/K, while it gave another, Fe₂VAl, a false gap of about 1 eV. In later tests with the DFT code on ScAs and WSi₂, whose bands overlap by over 1 eV, it had the right signs, and missed their small coefficients by up to 7 μV/K. In our tests on 16 doped crystals with gaps under 1 eV in r²SCAN, it missed 66 measured coefficients by 20 μV/K in the median, and nine in ten by under 70."}, "notes": ["BoltzTraP2 interpolated the bands from 86 k-points that symmetry leaves distinct, and misses further points near the edges by about 3 meV.", "The undoped values hang on the gap, and the coefficient above all on the assumption that electrons and holes have the same relaxation time. At 300 K they hold only for a perfect crystal, since a real one's defects can outnumber so few carriers.", "Each mass is that of one parabolic band with as many holes and the same conductivity or Seebeck coefficient. Those are of the holes alone, and count the undoped crystal's own among them.", "The values without an axis are for grains of all orientations side by side.", "While one sign of carrier conducts, the coefficient depends on how the relaxation time changes with energy, and not on its length. The second set of values has scattering in proportion to the density of states, which in doped crystals missed measurements by more, nearly always falling short, and sometimes had the wrong sign.", "The highest power factor is sought among the dopings of 10¹⁷ to 10²¹ per cm³ that give the coefficient the carriers' own sign, and leave the Fermi level within 0.5 eV of the gap.", "Doping only moves the Fermi level in the static crystal's bands, which is crude at 10²¹ per cm³. Phonon drag and polarons are left out, and whether the crystal can be so doped or so heated isn't calculated.", "The remaining notes are on the crystal's structure and ground state.", "With spin–orbit coupling a gap in r²SCAN+rVV10 is usually too narrow, so it needn't be nearer the real one than the gap without."], "caution": "Some of these results are doubtful; see the notes after them.", "values": {"net_doping_per_cm3": [1e+18, 1e+19, 1e+20, 1e+21], "seebeck_coefficient_microvolt_per_K": {"300 K": [403, 227, 96, 24], "600 K": [290, 334, 164, 48], "900 K": [-111, 310, 212, 72]}, "seebeck_coefficient_with_scattering_by_density_of_states_microvolt_per_K": {"300 K": [282, 119, 56, 10], "600 K": [-353, 134, 104, 21], "900 K": [-206, -247, 108, 32]}, "seebeck_coefficient_by_axis_microvolt_per_K": {"a": {"300 K": [392, 217, 92, 25], "600 K": [297, 327, 160, 50], "900 K": [-107, 310, 210, 74]}, "c": {"300 K": [448, 262, 105, 21], "600 K": [271, 354, 173, 44], "900 K": [-122, 312, 216, 66]}}, "conductivity_over_relaxation_time_1e18_per_ohm_m_s": {"300 K": [0.059, 0.53, 4.4, 36], "600 K": [0.064, 0.47, 4.3, 35], "900 K": [0.35, 0.49, 4.2, 35]}, "conductivity_over_relaxation_time_by_axis_1e18_per_ohm_m_s": {"a": {"300 K": [0.071, 0.62, 4.8, 38], "600 K": [0.07, 0.51, 4.6, 38], "900 K": [0.37, 0.52, 4.4, 37]}, "c": {"300 K": [0.035, 0.35, 3.8, 31], "600 K": [0.052, 0.37, 3.7, 31], "900 K": [0.32, 0.41, 3.6, 30]}}, "undoped_seebeck_coefficient_microvolt_per_K": {"300 K": -475, "600 K": -247, "900 K": -171}, "undoped_seebeck_coefficient_with_scattering_by_density_of_states_microvolt_per_K": {"300 K": -567, "600 K": -270, "900 K": -176}, "undoped_seebeck_coefficient_by_axis_microvolt_per_K": {"a": {"300 K": -453, "600 K": -242, "900 K": -169}, "c": {"300 K": -525, "600 K": -258, "900 K": -177}}, "undoped_conductivity_over_relaxation_time_1e18_per_ohm_m_s": {"300 K": 0.0012, "600 K": 0.091, "900 K": 0.45}, "undoped_conductivity_over_relaxation_time_by_axis_1e18_per_ohm_m_s": {"a": {"300 K": 0.0012, "600 K": 0.094, "900 K": 0.47}, "c": {"300 K": 0.0011, "600 K": 0.083, "900 K": 0.41}}, "undoped_carriers_of_each_sign_per_cm3": {"300 K": 1800000000000000.0, "600 K": 1.7e+17, "900 K": 1.1e+18}, "fermi_level_below_the_valence_band_top_eV": {"300 K": [-0.05, 0.02, 0.12, 0.45], "600 K": [-0.17, -0.05, 0.1, 0.44], "900 K": [-0.28, -0.14, 0.06, 0.43]}, "conductivity_mass_in_electron_masses": {"300 K": [0.48, 0.53, 0.63, 0.78], "600 K": [0.6, 0.61, 0.65, 0.8], "900 K": [0.65, 0.65, 0.68, 0.82]}, "seebeck_mass_in_electron_masses": {"300 K": [0.49, 0.56, 0.73, 0.8], "600 K": [0.67, 0.68, 0.75, 0.81], "900 K": [0.74, 0.74, 0.77, 0.82]}, "highest_power_factor_over_relaxation_time_1e10_W_per_m_K2_s": {"300 K": 4.1, "600 K": 12, "900 K": 22}, "doping_at_that_power_factor_per_cm3": {"300 K": 8e+19, "600 K": 2e+20, "900 K": 3e+20}, "seebeck_coefficient_at_that_power_factor_microvolt_per_K": {"300 K": 109, "600 K": 126, "900 K": 135}, "gap_of_these_bands_eV": 0.34}, "structure": {"cell": {"a": 4.606, "c": 7.556}, "sites": [["Hg", "1a", 0, 0, 0], ["Cd", "1b", "1/3", "2/3", 0.4985], ["Te", "1a", 0, 0, 0.3747], ["Te", "1b", "1/3", "2/3", 0.8731]], "relaxed_in": "r²SCAN+rVV10", "starting_structure": "a calculated one from the Open Quantum Materials Database"}, "ground_state": {"method": "r²SCAN+rVV10", "program": "dft", "energy_above_hull_meV_per_atom": 9, "magnetic_order": "none"}, "notes_on_the_results": {"notes": ["The bands are r²SCAN's, corrected by a fit to HSE06's own levels at 45 k-points. Near the edges the fit misses a point that is left out of it by about 3 meV, on average.", "The bands have a gap of 0.34 eV, against a gap of 0.03 eV in r²SCAN with spin–orbit coupling.", "Within 0.3 eV of their top, the valence bands have maxima at Γ (one valley).", "The undoped crystal's own electrons and holes change the coefficient by 10 μV/K or more up to 10¹⁸ per cm³ at 600 K and up to 10¹⁹ at 900 K, and the second set's often at heavier doping and lower temperature too. Those values, of which some even have their sign reversed, hang on the gap, and on giving electrons and holes the same relaxation time.", "The remaining notes are on the crystal's structure and ground state.", "In r²SCAN+rVV10, a gap as narrow as this crystal's is often half the real one, or less."]}, "run_times": {"this_property": ["r²SCAN single point, 2 runs (4 atoms): 4 s (75 k-points) and 8 s (320 k-points) on 4 vCPUs (AMD EPYC).", "r²SCAN single point with band energies, 3 runs (4 atoms, 196 k-points): from 7 s (bands at 7 k-points) to 11 s (bands at 117 k-points) on 4 vCPUs (AMD EPYC), summing to 25 s.", "r²SCAN+SOC single point with band energies, 2 runs (4 atoms, 196 k-points): 15 s (bands at 40 k-points) and 15 s (bands at 43 k-points) on 16 vCPUs (AMD EPYC).", "r²SCAN+SOC single point with band energies, 3 runs (4 atoms, 196 k-points): from 24 s to 49 s (both of those: bands at 9 k-points) on 4 vCPUs, summing to 1.7 min.", "Gaussian-process model of a hybrid's correction to the bands, 3 runs: 1 to 2 s each on 4 vCPUs, summing to 4 s.", "HSE06+SOC single point with band energies, 2 runs (4 atoms, 48 k-points, light settings): 91 s (bands at 16 k-points) and 2.6 min (bands at 20 k-points) on 16 vCPUs (AMD EPYC).", "BoltzTraP2, band interpolation and Boltzmann transport (4 atoms, 10 bands, 86 irreducible k-points): 15 s on 4 vCPUs (Intel Xeon).", "BoltzTraP2, band interpolation and search for valleys (4 atoms, 10 bands, 86 irreducible k-points): 11 s on 4 vCPUs (Intel Xeon).", "Together these used 85 vCPU-minutes."]}}